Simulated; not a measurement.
{"formula": "Y3CoTe", "space_group": "P2_1/m", "property": "magnetic moments under pressure", "method": {"name": "r²SCAN+rVV10, from cells of slightly less and more volume with the shape and atoms relaxed, at 0 K", "program": "dft", "known_error": "In our tests of r²SCAN on three strongly magnetic metals, the net moment's fall with pressure was within 12% of the measured one in two of them, but three times too small in YFe₂, and in 29 crystals whose d ln m/d ln V was 1 or more, another meta-GGA found no magnetic order in half, and typically differed by a factor of two in the rest."}, "notes": ["The values leave out spin–orbit coupling.", "The remaining notes are on the crystal's structure and ground state.", "r²SCAN+rVV10 can give a metal moments that are too large, or that the real one lacks, and can choose the wrong order."], "caution": "Some of these results are doubtful; see the notes after them.", "values": {"log_moment_slope_with_log_volume": null, "hydrostatic_bulk_modulus_GPa": null}, "structure": {"cell": {"a": 8.191, "b": 3.948, "c": 8.443, "beta": 107.65}, "sites": [["Y", "2e", 0.0624, 0.25, 0.2353], ["Y", "2e", 0.313, 0.25, 0.9344], ["Y", "2e", 0.6804, 0.25, 0.4055], ["Co", "2e", 0.0522, 0.25, 0.5591], ["Te", "2e", 0.6225, 0.25, 0.7609]], "relaxed_in": "r²SCAN+rVV10", "starting_structure": "a calculated one from the Alexandria database"}, "ground_state": {"method": "r²SCAN+rVV10", "program": "dft", "energy_above_hull_meV_per_atom": 30, "magnetic_order": "antiferromagnetic"}, "notes_on_the_results": {"notes": ["Under pressure the cell's shape doesn't follow smoothly, so the numbers that follow may be far off, and don't count as results. With 2% less and more volume (steps of 0.02 in ln V), and the shape and atoms relaxed, in the same magnetic order, the pressure changes by +1.26 and −1.19 GPa, which is a bulk modulus of 61.3 GPa. Each 1% of volume changes a by 0.32%, b by 0.04% and c by 0.49%, and the angles too. The integral of the spin density's size, which is 0.58 μB per atom, changes by −1.85% when squeezed and by +1.20% when stretched, so d ln m/d ln V is 0.76.", "Its elastic constants didn't settle whether the structure is mechanically stable, and these results are for it with its symmetry kept.", "The remaining notes are on the crystal's structure and ground state.", "Against the structure on which the magnetic orders were first compared, the lowest one's relaxation strains the crystal by up to 2.3% and shifts atoms by up to 0.06 Å."]}, "run_times": {"this_property": ["r²SCAN+rVV10 relaxation in a fixed cell, 9 runs (20 atoms, 168 k-points, spin-polarised): from 2.9 min (3 steps) to 12 min (6 steps) on 16 vCPUs (Intel Xeon), summing to 42 min."]}}